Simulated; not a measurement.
{"formula": "CuNb2O6", "space_group": "Pbcn", "property": "magnetic ground state among collinear orders", "method": {"name": "r²SCAN", "program": "dft", "known_error": "On insulators without a U in our tests, it told rightly whether a magnet has a net moment or is an antiferromagnet in 124 of 135, missed measured ordered moments by 0.4 μB on average, and gave an order to 9 of 22 that really have none."}, "notes": ["The moments are spins alone, and a site's is that within a sphere whose radius is about 0.4 of its atom's shortest bond.", "A label such as O1 counts that element's sites, in the structure's order."], "caution": "Some of these results are doubtful; see the notes after them.", "values": {"magnetic_order": "antiferromagnetic", "kind_of_order_is_decided_in_this_method": true, "net_moment_μB_per_formula_unit": 0.0, "site_moments_μB": {"Cu": [0.69, -0.69], "O1": [0.05, -0.05], "O2": [0.05, -0.05]}, "list_of_orders": [{"order": "the ground state's order (spins opposed in all of the Cu–Cu pairs at 3.19 Å, all at 4.51 Å, none at 5.60 Å and all at 7.57 Å)", "energy_meV_per_magnetic_atom": -4.6}, {"order": "spins opposed in all of the Cu–Cu pairs at 3.19 Å, all at 4.51 Å, none at 5.60 Å and half at 7.57 Å", "energy_meV_per_magnetic_atom": -4.6}, {"order": "spins opposed in all of the Cu–Cu pairs at 3.19 Å, all at 4.51 Å, none at 5.60 Å and none at 7.57 Å", "energy_meV_per_magnetic_atom": -4.5}, {"order": "spins opposed in half of the Cu–Cu pairs at 3.19 Å, half at 4.51 Å, all at 5.60 Å and half at 7.57 Å", "energy_meV_per_magnetic_atom": -2.6}, {"order": "parallel spins", "energy_meV_per_magnetic_atom": 0}]}, "structure": {"cell": {"a": 14.133, "b": 5.605, "c": 5.138}, "sites": [["Cu", "4c", 0, 0.1694, 0.25], ["Nb", "8d", 0.1594, 0.3151, 0.7106], ["O", "8d", 0.0843, 0.09, 0.8449], ["O", "8d", 0.0919, 0.399, 0.3918], ["O", "8d", 0.2408, 0.3687, 0.0366]], "relaxed_in": "r²SCAN", "starting_structure": "a measured one from the Crystallography Open Database"}, "ground_state": {"method": "r²SCAN", "program": "dft", "energy_above_hull_meV_per_atom": 6}, "notes_on_the_results": {"notes": ["By their coarse meshes of k-points, the list's energies can be several meV off.", "Spins are opposed in all of the Cu–Cu pairs at 3.19 Å and in all at 4.51 Å. The spins form alternating (001) layers, 2.6 Å apart.", "This is the lowest state found from 12 collinear starts. The list's distances and energies, per Cu, are from rougher runs with fewer k-points, on the structure relaxed from parallel spins. With the full k-points, and relaxed only where that promised a gain, this state lies 4.6 meV per Cu below parallel spins. The list leaves out further states, from −2.5 up.", "Without a U, the gap in r²SCAN of a compound with moments on an open d shell can be several times too narrow."]}}